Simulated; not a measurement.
{"formula": "Ag3IrBr7", "space_group": "Cm", "property": "electric field gradients and quadrupole couplings", "method": {"name": "r²SCAN+rVV10", "program": "dft", "known_error": "These runs use the DFT code's usual PAW data, as the ground state did."}, "notes": ["The gradients are for atoms at rest. Vzz is the tensor's principal value of largest size. A coupling is the size of eQVzz/h, for the isotope's tabulated quadrupole moment Q (Stone, IAEA, INDC(NDS)-0833, 2021). A site's number counts its element's sites in the structure's order.", "Spin–orbit coupling is left out, which can move the gradients at and beside Ir. In our tests it moved some heavy elements' by next to nothing, and Bi's in Bi₂Se₃ by over half.", "The gradients are those of the magnetic state, whose order, uneven filling of the orbitals or slight distortion can give a site a gradient or an asymmetry that the structure's symmetry forbids. Where it makes a site's atoms differ, the largest is given. An NQR line leaves out the hyperfine field of that order, which would split it.", "The remaining notes are on the crystal's structure and ground state.", "Without a U, r²SCAN+rVV10 can turn an insulating oxide or halide with moments into a metal.", "r²SCAN+rVV10 can give a metal moments that are too large, or that the real one lacks, and can choose the wrong order."], "caution": "The crystal's structure or ground state is in some doubt; see the notes after the results.", "values": {"sites": {"Ag1": {"Vzz_1e21_V_per_m2": 6.82, "asymmetry": 0.01}, "Ag2": {"Vzz_1e21_V_per_m2": 3.08, "asymmetry": 0.75}, "Ir": {"Vzz_1e21_V_per_m2": 8.42, "asymmetry": 0.04, "Vzz_axis": "towards a neighbouring Br", "isotope": "191Ir", "quadrupole_coupling_size_MHz": 166, "highest_NQR_line_MHz": 83.1}, "Br1": {"Vzz_1e21_V_per_m2": 38.7, "asymmetry": 0.26, "isotope": "79Br", "quadrupole_coupling_size_MHz": 289, "highest_NQR_line_MHz": 146}, "Br2": {"Vzz_1e21_V_per_m2": 26.1, "asymmetry": 0.48, "isotope": "79Br", "quadrupole_coupling_size_MHz": 195, "highest_NQR_line_MHz": 101}, "Br3": {"Vzz_1e21_V_per_m2": 28.6, "asymmetry": 0.44, "isotope": "79Br", "quadrupole_coupling_size_MHz": 214, "highest_NQR_line_MHz": 110}, "Br4": {"Vzz_1e21_V_per_m2": 32.1, "asymmetry": 0.58, "isotope": "79Br", "quadrupole_coupling_size_MHz": 240, "highest_NQR_line_MHz": 126}, "Br5": {"Vzz_1e21_V_per_m2": 29.5, "asymmetry": 0.4, "isotope": "79Br", "quadrupole_coupling_size_MHz": 220, "highest_NQR_line_MHz": 113}}}, "structure": {"cell": {"a": 12.181, "b": 7.951, "c": 7.003, "beta": 114.75}, "sites": [["Ag", "2a", 0, 0, 0], ["Ag", "4b", 0.0417, 0.2855, 0.4989], ["Ir", "2a", 0.5357, 0, 0.9932], ["Br", "2a", 0.3897, 0, 0.154], ["Br", "2a", 0.6762, 0, 0.81], ["Br", "2a", 0.9425, 0, 0.3381], ["Br", "4b", 0.1588, 0.2796, 0.238], ["Br", "4b", 0.4142, 0.2224, 0.7448]], "relaxed_in": "r²SCAN+rVV10", "starting_structure": "a calculated one from the Alexandria database"}, "ground_state": {"method": "r²SCAN+rVV10", "program": "dft", "energy_above_hull_meV_per_atom": 56, "magnetic_order": "ferromagnetic", "kind_of_order_is_decided_in_this_method": false}, "notes_on_the_results": {"notes": ["By Löwdin's projections in the DFT code, Ir's d orbitals hold 7.75 electrons, and dxy + dx²−y² − (dxz + dyz)/2 − dz² is +0.06, with z along the axis of Vzz. These counts move charge from anions to cations, so they compare only between sites with like neighbours, and to about 0.03 electron. A positive imbalance makes Vzz more positive, but uneven p orbitals, which aren't counted, often outweigh it.", "The gradient at Ir is less sure than the known error says.", "At Ag1, Ag2, Br1, Br2, Br3, Br4 and Br5, a coarser mesh of k-points may change the gradient by up to a quarter, or by 0.04 × 10²¹ V/m² where it is small.", "The remaining notes are on the crystal's structure and ground state.", "The magnetic order is undecided, since a rougher run with opposed spins, which are slight within the atomic spheres, ended near or below parallel spins and wasn't followed up.", "The ground state's Fermi level lies about 0.3 eV below a gap of about 1.5 eV, with 1 hole between them for every 11 atoms.", "Spin–orbit coupling takes the ground state's density of states at the Fermi level from 0.31 to 0.43 per eV per atom."]}, "run_times": {"this_property": ["r²SCAN+rVV10 single point with electric field gradients (11 atoms, 648 k-points, spin-polarised): 2.1 min on 16 vCPUs (Intel Xeon).", "r²SCAN+rVV10 single point with electric field gradients on a coarser k-mesh as a check (11 atoms, 294 k-points, spin-polarised): 48 s on 16 vCPUs (Intel Xeon).", "r²SCAN+rVV10 single point (11 atoms, 294 k-points, spin-polarised): 1.8 min on 16 vCPUs (Intel Xeon).", "Together these used 76 vCPU-minutes."]}}